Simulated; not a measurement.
{"formula": "Tl3PO4", "space_group": "P6_3", "property": "quasiparticle band gap", "method": {"name": "G₀W₀ from r²SCAN, without phonons or spin–orbit coupling, but for the values that name the coupling", "program": "dft", "known_error": "In our tests on nine simple compounds of Tl, Pb or Bi, G₀W₀ from r²SCAN was 0.3 eV too wide on average with spin–orbit coupling."}, "notes": ["For the gap with spin–orbit coupling, each band edge is moved as the coupling moves it in r²SCAN.", "Excitons absorb light below this gap: by some tens of meV in a covalent semiconductor, by up to several tenths of an eV in an oxide, and by 1 to 4 eV where molecular ions or separate groups, such as NO₂⁻ or VO₄³⁻, hold them.", "The DFT code gives the quasiparticle levels, and our own scripts extrapolate them in plane waves and k-points and interpolate them onto a denser mesh of k-points.", "Coordinates of k are in the reciprocal axes of the conventional cell."], "structure": {"cell": {"a": 8.527, "c": 5.088}, "sites": [["Tl", "6c", 0.0904, 0.3594, 0], ["P", "2b", "1/3", "2/3", 0.4871], ["O", "2b", "1/3", "2/3", 0.1794], ["O", "6c", 0.1383, 0.5374, 0.5829]], "relaxed_in": "r²SCAN", "starting_structure": "a calculated one from the Materials Project"}, "values": {"band_gap_eV": 4.34, "gap_type": "indirect", "valence_top_at": "near k = (0.34, 0.03, 0)", "conduction_bottom_at": "Γ", "least_direct_gap_eV": 4.53, "least_direct_gap_at": "Γ", "numerical_error_eV": 0.08, "quasiparticle_weight_at_valence_top": 0.79, "quasiparticle_weight_at_conduction_bottom": 0.83, "gap_between_the_same_states_in_r²SCAN_eV": 2.97, "gap_between_the_same_states_with_bare_exchange_eV": 9.2, "band_gap_with_spin_orbit_eV": 4.25, "valence_top_with_spin_orbit_at": "near k = (0.29, 0.08, 0)", "least_direct_gap_with_spin_orbit_eV": 4.45}, "ground_state": {"method": "r²SCAN", "program": "dft", "energy_above_hull_meV_per_atom": 0, "band_gap_eV": 2.97, "band_gap_with_spin_orbit_eV": 2.81, "magnetic_order": "none"}, "notes_on_the_results": {"notes": ["On 36 k-points, with the screening and the empty bands cut off at 100 eV, G₀W₀'s gap is an unconverged 3.87 eV. Extrapolating the mesh, from 12 and 36 points, changes that by 0.00 eV. Extrapolating the basis, by runs with harder PAW files and cutoffs of up to 260 eV on a coarser mesh, and by a remainder that is fitted to higher cutoffs in small cells, changes it by +0.47 eV. The numerical error is about ±0.08 eV, mostly from the basis."]}, "run_times": {"this_property": ["G₀W₀@r²SCAN quasiparticle energies with their ground state, 4 runs (16 atoms): from 10 s (2 k-points, 795 bands, 100 eV screening cutoff) to 48 s (12 k-points, 795 bands, 100 eV screening cutoff) on 4 vCPUs (AMD EPYC), summing to 2.3 min.", "G₀W₀@r²SCAN quasiparticle energies with their ground state, 2 runs (16 atoms): 44 s (2 k-points, 3,142 bands, 260 eV screening cutoff) and 54 s (36 k-points, 795 bands, 100 eV screening cutoff) on 16 vCPUs (AMD EPYC).", "r²SCAN single point with band energies, 2 runs (16 atoms, 45 k-points): 10 s (bands at 2 k-points) and 15 s (bands at 8 k-points) on 4 vCPUs (AMD EPYC).", "r²SCAN+SOC single point with band energies (16 atoms, 45 k-points, with a search for the band edges over many further k-points): 18 s on 16 vCPUs (AMD EPYC).", "Together these used 42 vCPU-minutes."]}}